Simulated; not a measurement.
{"formula": "Ca2SiO4", "space_group": "P2_1/m", "property": "large polarons", "method": {"name": "r²SCAN, by Fröhlich's model and Feynman's solution of it, from the band masses, the Born charges and the vibrations at Γ", "program": "dft", "known_error": "In our tests on six simple semiconductors and halides, the electrons' coupling lay within 20% of the value that follows from measurements in five (listed by Devreese, arXiv:cond-mat/0004497) and was half of it in CuCl (whose measured phonon we took from memory), and holes, edges of d or f bands and compounds of Pb, Bi or Po weren't tested."}, "notes": ["The remaining notes are on the crystal's structure and ground state.", "The gap in r²SCAN is typically 20 to 30% too narrow, by our tests."], "caution": "Some of these results are doubtful; see the notes after them.", "structure": {"cell": {"a": 5.308, "b": 6.992, "c": 5.472, "beta": 115.65}, "sites": [["Ca", "2a", 0, 0, 0], ["Ca", "2e", 0.2895, 0.25, 0.649], ["Si", "2e", 0.6474, 0.25, 0.3479], ["O", "2e", 0.3046, 0.25, 0.226], ["O", "2e", 0.7629, 0.25, 0.6823], ["O", "4f", 0.2406, 0.5618, 0.7463]], "relaxed_in": "r²SCAN", "starting_structure": "a calculated one from the Alexandria database"}, "values": {"electron_frohlich_coupling": null, "electron_polaron_binding_meV": null, "electron_polaron_mass_m_e": null, "hole_frohlich_coupling": null, "hole_polaron_binding_meV": null, "hole_polaron_mass_m_e": null, "mean_longitudinal_polar_phonon_meV": null}, "ground_state": {"method": "r²SCAN", "program": "dft", "energy_above_hull_meV_per_atom": 35, "magnetic_order": "none"}, "notes_on_the_results": {"notes": ["A vibration at Γ is imaginary, at 74i cm⁻¹, so the crystal would distort. That vibration's kinetic energy is 62% O and 35% Ca. The model can't be solved with that vibration. ε∞, which doesn't depend on the vibrations, is 2.97.", "The remaining notes are on the crystal's structure and ground state.", "The crystal lies 35 meV per atom above another structure of this formula, a measured one (COD 9014595) in space group Pnma."]}, "run_times": {"this_property": ["r²SCAN DFPT Γ-point phonons, permittivity and Born charges with their ground state (14 atoms, 48 k-points, further k-points of its own for the field's response): 15 s on 16 vCPUs (AMD EPYC).", "r²SCAN single point with band energies (14 atoms, 48 k-points, bands at 105 k-points): 6 s on 16 vCPUs (AMD EPYC).", "r²SCAN single point with band energies, 3 runs (14 atoms, 48 k-points): from 4 s (bands at 6 k-points) to 4 s (bands at 10 k-points) on 4 vCPUs (AMD EPYC), summing to 12 s.", "Together these used 6.4 vCPU-minutes."]}}